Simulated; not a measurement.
{"material": "amorphous Zr₀.₆Hf₀.₄O₂ on monolayer MoS₂", "family": "amorphous insulators on monolayer channels", "design": {"channel": "MoS2", "host": "Zr", "guest": "Hf", "share": 0.4, "nitrogen": 0}, "what": "one periodic stack of amorphous Zr₀.₆Hf₀.₄O₂ and monolayer MoS₂, with two interfaces", "formula": "Hf14Mo12Zr21H8O74S24", "method": "A stack is periodic, with one perfect trigonal prismatic sheet of 12 formula units between the two faces of a film of the insulator. The film was melted and quenched alone by the learned potential PET-MAD, with every mass set to 25 u, and four hydrogens on each face, which extra anions balance (two H₂O in an oxide). Restraints kept it within 21 Å, the anions apart, and each hydrogen on an anion near its face. That potential, with D3's dispersion, laid the sheet on the film and set the stack's height. Then r²SCAN+rVV10 relaxed its atoms for up to about eight steps at Γ, and r²SCAN at one other k-point lined up the sheet and the film's middle by the potentials at their atoms. The insulator's edges are medians over 6 cells of the glass alone, which PET-MAD quenched and r²SCAN relaxed. They are from PBE0 with 1/ε∞ of exact exchange, in one snapshot of PET-MAD's zero-point and 300 K vibrations. The sheet is cut from the 2H crystal, as r²SCAN+rVV10 relaxes that. Its edges are the free sheet's in HSE06, each moved as spin–orbit coupling moves r²SCAN's. The code is our DFT code, but for the crystal, the spin–orbit shifts and the glass's ε∞, which are VASP's.", "check_against_measurements": {"summary": "This method failed its check, against 20 barriers for holes by photoemission on MoS₂ and WS₂ of one or more layers. A change of insulator was 1.31 eV off (root mean square), where 0.5 was allowed and predicting no change gives 1.28. The values were 1.0 eV off, and the worst, one each of TiO₂ and ZnO, 2.5 eV. Three changes of channel on silica were 0.95 eV off, against 0.57. Six conduction edges by internal photoemission were from 0.4 eV too low to 1.4 eV too high. These figures are from before hydrogen was tethered to the anions in the melt. The channel's gap, which the barrier for electrons subtracts, is unchecked, as are the density, the permittivity and the bonds.", "properties": {}}, "caveats": ["The barriers rest on the dipoles of the film's faces, which the potential and the assumed amount of hydrogen set, and the standard errors leave that out. The potential feels no long-range field, and nothing keeps a film unpolarised. So a stack's barriers are for the film's middle, between faces whose own can differ by 2 eV. An insulator that is grown on a sheet may meet it quite differently, and its screening of the sheet's gap isn't included.", "A stack has a gap if r²SCAN gives it over 0.3 eV at its one k-point. The others are averaged in, and the mean is unsound if they are the majority.", "By our own rule, a cell is partly crystallised if its cations' strongest Bragg peak is over half a perfect crystal's. Glassy ones have 0.15 to 0.4 of it, and some lie between.", "The hybrid's gaps of these glasses can miss those of real films by about 2 eV either way. Silica's is 9.9 eV against a measured 8.9 (Afanas'ev and Stesmans, 2000).", "The quick quench leaves defects in some films, such as molecules of water, or silicon with under four anions."], "against_photoemission": "This very pair wasn't compared. In the check's ZrO₂ on monolayer MoS₂, the barrier for holes is 1.51 eV below one group's measured value. In the check's ZrO₂ on multilayer MoS₂, the barrier for holes is 0.23 eV above one group's measured value. Those two groups' measurements conflict by about 1.7 eV, once the calculated change with thickness is allowed for. This design may miss by another amount.", "this_stack": {"electron_barrier_ev": 2.293, "hole_barrier_ev": 1.252, "r2scan_gap_at_one_k_point_ev": 2.086}, "mean_of_all_stacks": {"electron_barrier_ev": 2.034, "hole_barrier_ev": 1.511, "percent_with_a_gap": 100.0}, "partly_crystallised": false, "strongest_bragg_peak_of_the_cations": 0.303, "closest_pair_across_without_hydrogen": {"atoms": "S–O", "angstrom": 2.87}, "hydrogens_on_no_anion": 0, "oxygens_with_two_or_more_hydrogens": 0, "quench_ps": 15.0, "structure_from_learned_potential": {"lattice_angstrom": [[11.0, 0.0, 0.0], [-5.5, 9.526, 0.0], [0.0, 0.0, 22.837]], "sites_fractional": [["Mo", 0.1807, 0.6683, 0.0673], ["S", 0.8473, 0.334, 0.9984], ["S", 0.8506, 0.3385, 0.1347], ["Mo", 0.3455, 0.9989, 0.0684], ["S", 0.0156, 0.6685, 0.9982], ["S", 0.0136, 0.668, 0.1347], ["Mo", 0.1804, 0.1676, 0.067], ["S", 0.8476, 0.8352, 0.9985], ["S", 0.8482, 0.8346, 0.1349], ["Mo", 0.347, 0.5028, 0.0667], ["S", 0.015, 0.1691, 0.9995], ["S", 0.0147, 0.17, 0.1347], ["Mo", 0.5142, 0.8349, 0.0679], ["S", 0.1807, 0.5028, 0.9987], ["S", 0.1808, 0.5022, 0.1354], ["Mo", 0.5153, 0.3375, 0.068], ["S", 0.1819, 0.0012, 0.9992], ["S", 0.1771, 0.9991, 0.1347], ["Mo", 0.6815, 0.6681, 0.0667], ["S", 0.3482, 0.3352, 0.9991], ["S", 0.3456, 0.3364, 0.1342], ["Mo", 0.8476, 0.0014, 0.0671], ["S", 0.5145, 0.6699, 0.999], ["S", 0.5145, 0.6676, 0.1353], ["Mo", 0.6842, 0.1686, 0.0679], ["S", 0.3483, 0.8355, 0.9998], ["S", 0.3468, 0.8337, 0.1365], ["Mo", 0.8489, 0.5021, 0.0659], ["S", 0.514, 0.1678, 0.0021], ["S", 0.5158, 0.1681, 0.1352], ["Mo", 0.0135, 0.8336, 0.0663], ["S", 0.6804, 0.501, 0.9985], ["S", 0.6848, 0.5038, 0.1345], ["Mo", 0.0145, 0.3365, 0.0667], ["S", 0.6802, 0.0012, 0.9995], ["S", 0.682, 0.001, 0.1358], ["O", 0.689, 0.9174, 0.389], ["Zr", 0.0951, 0.9314, 0.5988], ["Zr", 0.2421, 0.2888, 0.4462], ["Zr", 0.4432, 0.1321, 0.5343], ["Zr", 0.8704, 0.0144, 0.6624], ["Zr", 0.4933, 0.808, 0.3439], ["O", 0.3923, 0.7715, 0.652], ["O", 0.5852, 0.6186, 0.5805], ["O", 0.5248, 0.0805, 0.6248], ["Hf", 0.7607, 0.7728, 0.3872], ["O", 0.8848, 0.8904, 0.4586], ["O", 0.6658, 0.9006, 0.5264], ["O", 0.6541, 0.0285, 0.7732], ["Hf", 0.5255, 0.8379, 0.7302], ["Zr", 0.368, 0.5237, 0.5616], ["O", 0.8793, 0.0651, 0.8718], ["O", 0.3295, 0.6723, 0.3984], ["O", 0.4767, 0.9456, 0.4225], ["O", 0.3658, 0.9179, 0.5351], ["Zr", 0.4997, 0.5093, 0.3164], ["Zr", 0.6312, 0.2025, 0.7897], ["O", 0.5821, 0.2625, 0.3256], ["Hf", 0.2118, 0.1528, 0.3017], ["O", 0.531, 0.6755, 0.7625], ["O", 0.0611, 0.8326, 0.5201], ["O", 0.5342, 0.4226, 0.6927], ["O", 0.151, 0.3932, 0.4105], ["Zr", 0.4531, 0.2122, 0.6685], ["O", 0.6265, 0.6792, 0.4582], ["O", 0.7055, 0.1871, 0.3968], ["Hf", 0.2589, 0.1675, 0.7839], ["Hf", 0.4854, 0.1315, 0.3987], ["O", 0.627, 0.1197, 0.5266], ["O", 0.3328, 0.0644, 0.3355], ["O", 0.388, 0.7011, 0.5317], ["O", 0.8493, 0.9475, 0.7507], ["O", 0.8585, 0.7171, 0.596], ["Hf", 0.9463, 0.8196, 0.7544], ["Zr", 0.686, 0.5425, 0.6315], ["O", 0.6827, 0.558, 0.3749], ["O", 0.4354, 0.1485, 0.7544], ["O", 0.8512, 0.5135, 0.2984], ["Zr", 0.7017, 0.0437, 0.4564], ["O", 0.7161, 0.4303, 0.7816], ["O", 0.1444, 0.6385, 0.3067], ["O", 0.9326, 0.1977, 0.7052], ["O", 0.9585, 0.8161, 0.3633], ["O", 0.6978, 0.2719, 0.6928], ["O", 0.8569, 0.3007, 0.793], ["O", 0.913, 0.9588, 0.5756], ["Hf", 0.1958, 0.4972, 0.3322], ["O", 0.1183, 0.2392, 0.784], ["Hf", 0.7633, 0.7756, 0.5288], ["O", 0.0903, 0.4872, 0.7053], ["O", 0.1553, 0.372, 0.5223], ["O", 0.4198, 0.373, 0.8173], ["O", 0.2648, 0.3533, 0.3023], ["O", 0.007, 0.9248, 0.677], ["O", 0.1535, 0.7942, 0.4164], ["O", 0.9881, 0.3298, 0.3021], ["O", 0.1182, 0.969, 0.7943], ["Zr", 0.5979, 0.4765, 0.4551], ["O", 0.5354, 0.4453, 0.2429], ["Zr", 0.4774, 0.1133, 0.2645], ["Hf", 0.2956, 0.7738, 0.4667], ["O", 0.4736, 0.9367, 0.2905], ["Zr", 0.1492, 0.3207, 0.6935], ["O", 0.8771, 0.3964, 0.5347], ["Zr", 0.6109, 0.5453, 0.7685], ["Zr", 0.0932, 0.9407, 0.4392], ["O", 0.146, 0.1217, 0.3882], ["O", 0.3346, 0.7988, 0.7559], ["Zr", 0.5166, 0.8986, 0.5847], ["O", 0.2743, 0.2202, 0.7024], ["O", 0.0223, 0.064, 0.2684], ["Hf", 0.0098, 0.4098, 0.4691], ["O", 0.5623, 0.2777, 0.4642], ["Zr", 0.1965, 0.6994, 0.6941], ["O", 0.2994, 0.0977, 0.6025], ["O", 0.851, 0.4857, 0.6332], ["O", 0.8406, 0.1555, 0.5988], ["O", 0.5667, 0.1749, 0.8686], ["O", 0.7602, 0.6569, 0.7067], ["Zr", 0.8807, 0.4483, 0.7296], ["Hf", 0.0032, 0.166, 0.5469], ["O", 0.9444, 0.4673, 0.3964], ["O", 0.1303, 0.115, 0.5024], ["Hf", 0.7371, 0.2606, 0.6016], ["O", 0.6298, 0.729, 0.3179], ["Zr", 0.001, 0.6522, 0.3504], ["O", 0.1191, 0.7598, 0.6227], ["O", 0.6572, 0.9055, 0.6557], ["O", 0.7887, 0.7076, 0.8199], ["O", 0.408, 0.3995, 0.5059], ["O", 0.112, 0.6081, 0.5019], ["O", 0.5779, 0.3262, 0.5914], ["O", 0.3365, 0.1598, 0.2345], ["O", 0.4206, 0.3841, 0.3935], ["O", 0.0855, 0.1836, 0.6269], ["Hf", 0.7985, 0.3275, 0.3268], ["O", 0.2943, 0.4666, 0.6399], ["Zr", 0.9583, 0.6157, 0.555], ["O", 0.0082, 0.6694, 0.7397], ["O", 0.7862, 0.5867, 0.5025], ["O", 0.7074, 0.1979, 0.2534], ["O", 0.9054, 0.1896, 0.474], ["O", 0.3863, 0.6138, 0.298], ["Hf", 0.8877, 0.129, 0.7923], ["O", 0.3203, 0.073, 0.4588], ["H", 0.9715, 0.9915, 0.2402], ["H", 0.9867, 0.2461, 0.2879], ["H", 0.4619, 0.3557, 0.2279], ["H", 0.7514, 0.1648, 0.2264], ["H", 0.909, 0.0739, 0.9117], ["H", 0.3785, 0.415, 0.8413], ["H", 0.7718, 0.7696, 0.844], ["H", 0.5466, 0.1708, 0.9097]]}, "structure_after_r2scan": {"lattice_angstrom": [[11.0, 0.0, 0.0], [-5.5, 9.526, 0.0], [0.0, 0.0, 22.837]], "sites_fractional": [["Mo", 0.1905, 0.6702, 0.0665], ["S", 0.8566, 0.3355, 0.9975], ["S", 0.8607, 0.3395, 0.1345], ["Mo", 0.355, 0.0014, 0.0678], ["S", 0.0242, 0.6697, 0.9974], ["S", 0.0232, 0.6698, 0.1345], ["Mo", 0.191, 0.1695, 0.0664], ["S", 0.8563, 0.8365, 0.9977], ["S", 0.8576, 0.8365, 0.1347], ["Mo", 0.3572, 0.5042, 0.0661], ["S", 0.0251, 0.1702, 0.9985], ["S", 0.0246, 0.1715, 0.1345], ["Mo", 0.524, 0.8371, 0.0673], ["S", 0.1913, 0.5047, 0.9976], ["S", 0.1905, 0.5036, 0.1348], ["Mo", 0.5243, 0.3387, 0.0681], ["S", 0.1915, 0.003, 0.9979], ["S", 0.1866, 0.0008, 0.1347], ["Mo", 0.6905, 0.6699, 0.0665], ["S", 0.3586, 0.3371, 0.9983], ["S", 0.3546, 0.3377, 0.1342], ["Mo", 0.8574, 0.0033, 0.0666], ["S", 0.5243, 0.6714, 0.9982], ["S", 0.5238, 0.6694, 0.1353], ["Mo", 0.693, 0.1702, 0.0674], ["S", 0.3578, 0.8376, 0.9987], ["S", 0.356, 0.8349, 0.136], ["Mo", 0.8573, 0.5033, 0.0657], ["S", 0.5235, 0.1701, 0.0017], ["S", 0.5249, 0.1688, 0.1357], ["Mo", 0.0232, 0.836, 0.0656], ["S", 0.6891, 0.5025, 0.998], ["S", 0.6939, 0.5055, 0.1349], ["Mo", 0.0248, 0.3379, 0.0658], ["S", 0.6902, 0.0035, 0.9986], ["S", 0.6922, 0.0029, 0.1357], ["O", 0.6857, 0.9158, 0.39], ["Zr", 0.0908, 0.9294, 0.5985], ["Zr", 0.2396, 0.2847, 0.4464], ["Zr", 0.4404, 0.1338, 0.5342], ["Zr", 0.8665, 0.013, 0.6621], ["Zr", 0.4915, 0.808, 0.3444], ["O", 0.3883, 0.7717, 0.6522], ["O", 0.5806, 0.6185, 0.5812], ["O", 0.521, 0.0795, 0.6252], ["Hf", 0.7569, 0.7705, 0.3885], ["O", 0.8806, 0.8861, 0.4594], ["O", 0.6613, 0.9007, 0.5264], ["O", 0.6497, 0.0279, 0.7731], ["Hf", 0.5223, 0.8374, 0.7297], ["Zr", 0.3627, 0.5221, 0.562], ["O", 0.8801, 0.0701, 0.8721], ["O", 0.3279, 0.6722, 0.3995], ["O", 0.4729, 0.9467, 0.4218], ["O", 0.3635, 0.9197, 0.5341], ["Zr", 0.4991, 0.5082, 0.317], ["Zr", 0.6269, 0.2027, 0.7889], ["O", 0.5816, 0.2656, 0.3252], ["Hf", 0.2122, 0.1528, 0.3012], ["O", 0.5282, 0.6749, 0.7611], ["O", 0.0576, 0.8305, 0.52], ["O", 0.5306, 0.4219, 0.6917], ["O", 0.1496, 0.3914, 0.4111], ["Zr", 0.4489, 0.2112, 0.6682], ["O", 0.6214, 0.6771, 0.4592], ["O", 0.703, 0.1874, 0.3967], ["Hf", 0.2543, 0.1657, 0.7838], ["Hf", 0.4839, 0.1338, 0.3985], ["O", 0.6241, 0.1208, 0.527], ["O", 0.3327, 0.0661, 0.3345], ["O", 0.3828, 0.7001, 0.5324], ["O", 0.8433, 0.9452, 0.7504], ["O", 0.856, 0.7177, 0.5965], ["Hf", 0.9423, 0.8189, 0.7541], ["Zr", 0.6829, 0.5412, 0.6303], ["O", 0.6825, 0.5573, 0.3766], ["O", 0.4302, 0.1471, 0.7538], ["O", 0.8512, 0.5157, 0.298], ["Zr", 0.6981, 0.0442, 0.4567], ["O", 0.711, 0.4288, 0.7824], ["O", 0.146, 0.6407, 0.3079], ["O", 0.9284, 0.1964, 0.7052], ["O", 0.9554, 0.8174, 0.3626], ["O", 0.692, 0.2717, 0.693], ["O", 0.8508, 0.299, 0.7918], ["O", 0.91, 0.9587, 0.5758], ["Hf", 0.1947, 0.4973, 0.3334], ["O", 0.1139, 0.2377, 0.7839], ["Hf", 0.7585, 0.776, 0.5298], ["O", 0.0847, 0.4856, 0.7066], ["O", 0.1517, 0.3716, 0.523], ["O", 0.4143, 0.3733, 0.8159], ["O", 0.2639, 0.3525, 0.3023], ["O", 0.0042, 0.924, 0.6773], ["O", 0.1519, 0.796, 0.4163], ["O", 0.9869, 0.3321, 0.3024], ["O", 0.1124, 0.9675, 0.7949], ["Zr", 0.5941, 0.475, 0.4565], ["O", 0.5352, 0.4487, 0.2424], ["Zr", 0.4794, 0.1142, 0.2643], ["Hf", 0.2928, 0.7736, 0.4671], ["O", 0.4748, 0.9374, 0.2898], ["Zr", 0.1447, 0.3197, 0.6941], ["O", 0.8764, 0.3961, 0.5353], ["Zr", 0.6068, 0.5435, 0.7678], ["Zr", 0.0894, 0.94, 0.4391], ["O", 0.1432, 0.1197, 0.3872], ["O", 0.332, 0.7976, 0.7563], ["Zr", 0.5121, 0.8984, 0.5849], ["O", 0.2694, 0.2184, 0.7024], ["O", 0.0263, 0.0603, 0.2643], ["Hf", 0.0069, 0.4088, 0.4688], ["O", 0.5625, 0.2786, 0.4644], ["Zr", 0.1928, 0.698, 0.6949], ["O", 0.2955, 0.0969, 0.6023], ["O", 0.8485, 0.4844, 0.6334], ["O", 0.8364, 0.154, 0.5993], ["O", 0.5611, 0.1727, 0.8681], ["O", 0.7582, 0.6531, 0.7064], ["Zr", 0.876, 0.4495, 0.7291], ["Hf", 0.0002, 0.1673, 0.5475], ["O", 0.9431, 0.4683, 0.396], ["O", 0.1233, 0.1125, 0.5018], ["Hf", 0.7347, 0.2603, 0.6014], ["O", 0.6287, 0.7279, 0.3184], ["Zr", 0.0008, 0.6548, 0.3498], ["O", 0.1152, 0.7582, 0.6228], ["O", 0.6539, 0.9043, 0.6554], ["O", 0.7833, 0.707, 0.8194], ["O", 0.4036, 0.3958, 0.5069], ["O", 0.1082, 0.6075, 0.5006], ["O", 0.5753, 0.3254, 0.591], ["O", 0.3417, 0.1656, 0.2337], ["O", 0.4188, 0.3806, 0.3937], ["O", 0.0814, 0.183, 0.6271], ["Hf", 0.7974, 0.3304, 0.3272], ["O", 0.2893, 0.4671, 0.6405], ["Zr", 0.9561, 0.6151, 0.5553], ["O", 0.0059, 0.6699, 0.74], ["O", 0.7793, 0.582, 0.5056], ["O", 0.7078, 0.1996, 0.2533], ["O", 0.9012, 0.1889, 0.4744], ["O", 0.3854, 0.613, 0.2995], ["Hf", 0.8818, 0.1277, 0.7914], ["O", 0.3181, 0.0788, 0.458], ["H", 0.9493, 0.9656, 0.2623], ["H", 0.986, 0.2508, 0.2856], ["H", 0.4645, 0.3547, 0.2292], ["H", 0.7497, 0.1592, 0.2289], ["H", 0.9271, 0.0803, 0.9086], ["H", 0.37, 0.4169, 0.837], ["H", 0.7647, 0.7705, 0.8418], ["H", 0.5422, 0.1714, 0.9092]]}, "definitions": "The barrier for holes is the channel's valence edge less the insulator's, and that for electrons is the insulator's conduction edge less the channel's. By our own rule, the glass's valence edge passes over one filled level for every 20 anions, which in oxides usually puts it 0.2 to 0.7 eV under the highest, and with nitrogen can put it further. Its conduction edge passes over up to as many empty levels that are spread over fewer than ten atoms.", "run_times": ["r²SCAN and HSE06 on the channel in our DFT code, 2 runs (3 to 12 atoms): 8 to 30 s each on 16 vCPUs (AMD EPYC, Intel Xeon).", "melt, quench and vibrations of the glass with PET-MAD, 6 runs (99 atoms): 1,718 to 1,877 s each on 4 vCPUs (AMD EPYC).", "r²SCAN relaxation of the glass in our DFT code, 6 runs (99 atoms): 141 to 843 s each on 16 vCPUs (AMD EPYC, Intel Xeon).", "levels of the glass in our DFT code, once with HSE06 and twice with dielectric-dependent PBE0, 6 runs (99 atoms): 269 to 452 s each on 16 vCPUs (AMD EPYC).", "melt and quench of the film with PET-MAD, 16 runs (117 atoms): 1,356 to 2,166 s each on 4 vCPUs (AMD EPYC).", "relaxation of the sheet on the film with PET-MAD and D3, 16 runs (153 atoms): 486 to 615 s each on 4 vCPUs (AMD EPYC).", "r²SCAN+rVV10 relaxation of the stack in our DFT code, 16 runs (153 atoms): 66 to 171 s each on 16 vCPUs (AMD EPYC, Intel Xeon)."]}